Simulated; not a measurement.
{"formula": "BaSrMgSi2O7", "space_group": "P2_1", "property": "Seebeck coefficient against doping and temperature", "of": {"carriers": "electrons"}, "method": {"name": "Boltzmann equation at a constant relaxation time, on r²SCAN's bands with spin–orbit coupling", "program": "The DFT code and BoltzTraP2 26.3.1", "known_error": "In our only tests with gaps over 1 eV in r²SCAN, on three oxides and TiCoSb, whose gaps reach 2.2 eV, it fell short of all 14 measured coefficients, typically by a third. Our checks add no k-points between the lines that a note describes, so a value can occasionally be off by several times what they show, above all where many bands cross near an edge, as in a supercell."}, "notes": ["Each mass is that of one parabolic band with as many electrons and the same conductivity or Seebeck coefficient.", "The values without an axis are for grains of all orientations side by side. In so low a symmetry the axes are the conductivity's principal ones, which are found anew at each doping and temperature.", "While one sign of carrier conducts, the coefficient depends on how the relaxation time changes with energy, and not on its length. The second set of values has scattering in proportion to the density of states, which in doped crystals missed measurements by more, nearly always falling short, and sometimes had the wrong sign.", "The highest power factor is sought among the dopings of 10¹⁷ to 10²¹ per cm³ that give the coefficient the carriers' own sign, and leave the Fermi level within 0.5 eV of the gap.", "Doping only moves the Fermi level in the static crystal's bands, which is crude at 10²¹ per cm³. Phonon drag and polarons are left out, and whether the crystal can be so doped or so heated isn't calculated.", "The remaining notes are on the crystal's structure and ground state.", "The gap in r²SCAN is typically 20 to 30% too narrow, by our tests."], "caution": "Some of these results are doubtful; see the notes after them.", "structure": {"cell": {"a": 5.275, "b": 8.122, "c": 8.126, "beta": 90.91}, "sites": [["Ba", "2a", 0.0131, 0, 0.0881], ["Sr", "2a", 0.0042, 0.6662, 0.4162], ["Mg", "2a", 0.4979, 0.8335, 0.747], ["Si", "2a", 0.4446, 0.4708, 0.6016], ["Si", "2a", 0.4562, 0.1952, 0.8767], ["O", "2a", 0.2397, 0.6911, 0.1273], ["O", "2a", 0.2513, 0.9727, 0.4045], ["O", "2a", 0.2953, 0.4111, 0.4347], ["O", "2a", 0.3109, 0.0274, 0.8189], ["O", "2a", 0.3122, 0.642, 0.6613], ["O", "2a", 0.3357, 0.2551, 0.0503], ["O", "2a", 0.3492, 0.3333, 0.7404]], "relaxed_in": "r²SCAN", "starting_structure": "a calculated one from the Materials Project"}, "values": {"net_doping_per_cm3": [1e+18, 1e+19, 1e+20, 1e+21], "seebeck_coefficient_microvolt_per_K": {"300 K": [-395, -205, -64, null], "600 K": [-486, -290, -118, null], "900 K": [-539, -342, -160, null]}, "seebeck_coefficient_with_scattering_by_density_of_states_microvolt_per_K": {"300 K": [-350, -164, -41, null], "600 K": [-438, -244, -81, null], "900 K": [-489, -293, -116, null]}, "seebeck_coefficient_by_axis_microvolt_per_K": {"best conducting": {"300 K": [-395, -205, -65, null], "600 K": [-486, -291, -119, null], "900 K": [-540, -343, -161, null]}, "second": {"300 K": [-395, -205, -65, null], "600 K": [-486, -291, -119, null], "900 K": [-540, -343, -160, null]}, "third": {"300 K": [-395, -205, -64, null], "600 K": [-485, -289, -117, null], "900 K": [-537, -341, -158, null]}}, "conductivity_over_relaxation_time_1e18_per_ohm_m_s": {"300 K": [0.059, 0.59, 5.6, null], "600 K": [0.058, 0.57, 5.5, null], "900 K": [0.056, 0.56, 5.4, null]}, "conductivity_over_relaxation_time_by_axis_1e18_per_ohm_m_s": {"best conducting": {"300 K": [0.062, 0.62, 5.9, null], "600 K": [0.061, 0.6, 5.8, null], "900 K": [0.059, 0.59, 5.7, null]}, "second": {"300 K": [0.061, 0.61, 5.8, null], "600 K": [0.059, 0.59, 5.7, null], "900 K": [0.057, 0.57, 5.5, null]}, "third": {"300 K": [0.055, 0.55, 5.2, null], "600 K": [0.053, 0.53, 5.0, null], "900 K": [0.051, 0.51, 4.9, null]}}, "fermi_level_above_the_conduction_band_bottom_eV": {"300 K": [-0.05, 0.02, 0.16, null], "600 K": [-0.16, -0.04, 0.15, null], "900 K": [-0.29, -0.11, 0.12, null]}, "conductivity_mass_in_electron_masses": {"300 K": [0.47, 0.48, 0.5, null], "600 K": [0.49, 0.49, 0.51, null], "900 K": [0.51, 0.51, 0.52, null]}, "seebeck_mass_in_electron_masses": {"300 K": [0.47, 0.47, 0.47, null], "600 K": [0.47, 0.47, 0.48, null], "900 K": [0.47, 0.48, 0.48, null]}, "highest_power_factor_over_relaxation_time_1e10_W_per_m_K2_s": {"300 K": 2.8, "600 K": 7.8, "900 K": 14}, "doping_at_that_power_factor_per_cm3": {"300 K": 3e+19, "600 K": 8e+19, "900 K": 1e+20}, "seebeck_coefficient_at_that_power_factor_microvolt_per_K": {"300 K": -134, "600 K": -135, "900 K": -136}, "gap_of_these_bands_eV": 5.24}, "ground_state": {"method": "r²SCAN", "program": "dft", "energy_above_hull_meV_per_atom": 1, "magnetic_order": "none"}, "notes_on_the_results": {"notes": ["The bands have a gap of 5.24 eV, against a gap of 5.24 eV without spin–orbit coupling.", "Within 0.3 eV of their bottom, the conduction bands have minima at Γ (one valley).", "The sums count the calculated bands' states within 1.2 eV of the band edges, with BoltzTraP2's limit on the Fermi function's argument (fd._FD_XMAX) set to 60. For the second set, our script finds the mean squared velocity at each energy in bins of 0.005 meV, on up to eight randomly shifted k-meshes.", "BoltzTraP2 interpolated the bands from 944 k-points that symmetry leaves distinct, and misses further points near the edges by about 1 meV. The crystal's lattice planes lie up to 8.1 Å apart, so each k-point near a band edge was put on a line of 16 across the zone, at right angles to those planes. As a check, the sums were repeated with lines of half as many, and with a Fourier series that is smoother from one line to the next, each time with other random shifts. That changes the given tables of Seebeck coefficients and conductivities by 1% or less, with a coefficient's size taken as at least 86 μV/K and at most 500.", "A null Seebeck coefficient at one doping is where the Fermi level would lie over 0.5 eV beyond the gap, which wasn't calculated."]}, "run_times": {"this_property": ["r²SCAN+SOC single point with band energies, 3 runs (24 atoms, 24 k-points): from 28 s (bands at 38 k-points) to 59 s (bands at 42 k-points) on 16 vCPUs, summing to 2.3 min.", "r²SCAN+SOC single point with band energies, 4 runs (24 atoms, 24 k-points, bands at 203 k-points): 3.6 to 6.6 min each on 16 vCPUs (Intel Xeon), summing to 18 min.", "BoltzTraP2, band interpolation and Boltzmann transport, 3 runs (24 atoms, 38 bands): from 42 s (477 irreducible k-points) to 65 s (944 irreducible k-points) on 4 vCPUs, summing to 2.5 min.", "BoltzTraP2, band interpolation and search for valleys (24 atoms, 38 bands, 138 irreducible k-points): 3 s on 4 vCPUs (AMD EPYC).", "Together these used 5.6 vCPU-hours."]}}